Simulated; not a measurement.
{"formula": "ZnAs", "space_group": "Pbca", "property": "vacancy", "of": {"defect": "Zn vacancy", "charge": 0}, "method": {"name": "r²SCAN supercell, relaxed in a fixed cell", "program": "dft", "known_error": "In 25 pure metals the vacancy's energy was 0.3 eV from the measured one on average and up to 1.1 eV off, and five vacancies other than O's in compounds with a gap were 0.2 to 1.1 eV too low; no alloy or metallic compound was checked, and of magnetic compounds only two oxides, whose O vacancies were 0.3 and 0.9 eV too high."}, "notes": ["It is in a supercell of 64 atoms that repeats every 11.4 Å.", "In the compound the chemical potential of Zn is at most its element's, and wherever it is lower, the vacancy costs less by as much.", "This functional tends to spread holes that may really be localised, with a distortion and a deep level, and no starting structure was made to localise a single one.", "Only the neutral defect was calculated, though in a crystal with a gap a charged one may cost less."], "caution": "Some of these results are doubtful; see the notes after them.", "structure": {"cell": {"a": 5.676, "b": 7.24, "c": 7.563}, "sites": [["Zn", "8c", 0.0361, 0.1149, 0.1333], ["As", "8c", 0.1367, 0.5738, 0.8991]], "relaxed_in": "r²SCAN", "starting_structure": "a measured one from the Crystallography Open Database"}, "values": {"formation_energy_with_its_atom_put_in_its_element_eV": 1.08, "the_same_with_no_atom_moved_eV": 1.45, "element_as": "hcp Zn (space group P6_3/mmc)", "change_of_net_moment_muB": 0.0}, "ground_state": {"method": "r²SCAN", "program": "dft", "energy_above_hull_meV_per_atom": 23, "magnetic_order": "none"}, "notes_on_the_results": {"notes": ["Relaxing moves the nearest atoms: 4 As by between 0.08 Å inwards and 0.11 Å outwards; 1 Zn by 0.43 Å inwards.", "The crystal's gap in r²SCAN is 0.62 eV, and the vacancy leaves 2.0 holes in the valence band or near it. Electrons or holes crowd the band of so small a cell, and an estimate of that, 0.54 eV, has been taken off the energy. Even so, the vacancy's energy can lie 0.5 eV from a lone one's.", "A learned potential (PET-OMat) gave DFT its first guess, and found no other low minimum by pushing the atoms around this vacancy. From the undistorted crystal, DFT reached the same energy. Four further starting structures for DFT had a new bond between two of the vacancy's anions. Those gave no clearly lower form.", "The remaining notes are on the crystal's structure and ground state.", "At its size, the gap in r²SCAN is typically 20 to 40% too narrow, by our tests, and can be under half the real one."]}, "run_times": {"this_property": ["The learned potential PET-OMat, relaxations of a supercell with a vacancy (63 atoms, 1 defect position): 28 s on 16 vCPUs (AMD EPYC).", "r²SCAN relaxation in a fixed cell, 7 runs (2×2×2 k-mesh): from 42 s (63 atoms, 8 steps) to 86 s (64 atoms, 5 steps) on 16 vCPUs, summing to 7.2 min.", "r²SCAN single point, 14 runs (63 atoms): from 33 s (2×2×2 k-mesh) to 2.5 min (2×2×2 k-mesh, spin-polarised) on 16 vCPUs, summing to 23 min.", "r²SCAN single point (16 atoms, 32 k-points): 15 s on 4 vCPUs (Intel Xeon).", "Together these used 8.1 vCPU-hours.", "Its runs, timed or not, include those on the perfect crystal, but not any shared ones behind its element's energy."]}}